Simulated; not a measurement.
{"formula": "Ca2IrGa2", "space_group": "C2/c", "property": "Mössbauer parameters", "of": {"nucleus": "193Ir"}, "method": {"name": "r²SCAN", "program": "dft", "known_error": "These runs use's own PAW data, which differ from the ground state's."}, "notes": ["Spin–orbit coupling is left out, which can move the gradients at and beside Ir. In our tests it moved some heavy elements' by next to nothing, and Bi's in Bi₂Se₃ by over half.", "The line was fitted to shifts from −2.26 to +0.26 mm/s, so one outside that range may be further off."], "values": {"sites": {"Ir": {"isomer_shift_mm_per_s": 0.36, "quadrupole_splitting_mm_per_s": -1.84, "Vzz_1e21_V_per_m2": -10.9, "asymmetry": 0.76, "Vzz_axis": "towards a neighbouring Ga"}}}, "structure": {"cell": {"a": 9.664, "b": 5.641, "c": 8.1, "beta": 101.28}, "sites": [["Ca", "8f", 0.1523, 0.1094, 0.1637], ["Ir", "4e", 0, 0.61, 0.25], ["Ga", "8f", 0.122, 0.3829, 0.5019]], "relaxed_in": "r²SCAN", "starting_structure": "a calculated one from the Alexandria database"}, "ground_state": {"method": "r²SCAN", "program": "dft", "energy_above_hull_meV_per_atom": 53, "magnetic_order": "none"}, "notes_on_the_results": {"notes": ["The parameters are for atoms at rest. Velocities are for the γ ray of 73 keV. The splitting has the sign of eQVzz, for the ground level's tabulated quadrupole moment Q of +751 mb (Stone, IAEA, INDC(NDS)-0833, 2021).", "By Löwdin's projections in the DFT code, Ir's d orbitals hold 8.15 electrons, and dxy + dx²−y² − (dxz + dyz)/2 − dz² is +0.09, with z along the axis of Vzz. These counts move charge from anions to cations, so they compare only between sites with like neighbours, and to about 0.03 electron. A positive imbalance makes Vzz more positive, but uneven p orbitals, which aren't counted, often outweigh it.", "The isomer shift is against Ir metal, from the density at the nucleus by a straight line that is fitted to the measured shifts of 7 sites. So few sites make the known error itself unsure, and five of them are complex ions, which we calculated in salts of our own choice."]}, "run_times": {"this_property": ["r²SCAN single point with electric field gradients (10 atoms, 1,920 k-points): 68 s on 16 vCPUs (Intel Xeon).", "r²SCAN single point with electric field gradients on a coarser k-mesh as a check (10 atoms, 864 k-points): 5.2 min on 4 vCPUs (Intel Xeon).", "r²SCAN single point (10 atoms, 405 k-points): 11 s on 16 vCPUs (AMD EPYC).", "Together these used 42 vCPU-minutes."]}}